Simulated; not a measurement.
{"formula": "Ta3CoAl2C", "space_group": "Fd-3m", "property": "plasma frequency and Fermi velocity", "method": {"name": "r²SCAN", "program": "The DFT code and BoltzTraP2 26.3.1", "known_error": "In our tests on 28 metals, its plasma frequencies missed the measured ones by 13% in the median and were mostly too high, most of all in the magnets Fe and FeSn, at 1.7 and 2.6 times the measured."}, "notes": ["BoltzTraP2 interpolated the bands from 72 irreducible k-points. The sums over the Fermi surface are at 300 K, without spin–orbit coupling. The plasma frequency is Drude's, unscreened. All electrons are taken to have one mean free path λ, which isn't calculated. Correlations that make electrons heavier are left out."], "values": {"plasma_frequency_eV": 2.37, "rms_fermi_velocity_1e5_m_per_s": 2.88, "resistivity_times_mean_free_path_1e-16_ohm_m2": 27.7}, "structure": {"origin_choice": 2, "cell": {"a": 11.536}, "sites": [["Ta", "48f", 0.4359, 0.125, 0.125], ["Co", "16c", 0, 0, 0], ["Al", "32e", 0.2065, 0.2065, 0.2065], ["C", "16d", 0.5, 0.5, 0.5]], "relaxed_in": "r²SCAN", "starting_structure": "a calculated one from the Materials Project"}, "ground_state": {"method": "r²SCAN", "program": "dft", "energy_above_hull_meV_per_atom": 0, "magnetic_order": "none"}, "run_times": {"this_property": ["r²SCAN single point with band energies, 5 runs (28 atoms, 5×5×5 k-mesh): from 7 s (bands at 16 k-points) to 41 s (bands at 320 k-points) on 16 vCPUs (AMD EPYC), summing to 1.8 min.", "BoltzTraP2, band interpolation and Boltzmann transport, 3 runs (28 atoms, 9 bands): from 2 s (16 irreducible k-points) to 3 s (72 irreducible k-points) on 4 vCPUs (AMD EPYC), summing to 7 s.", "Together these used 28 vCPU-minutes."]}}